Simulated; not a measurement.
{"formula": "Pd4Au5Ga", "space_group": "C2/m", "property": "Bader charges", "method": {"name": "r²SCAN, with Bader's analysis of the density", "program": "our DFT code", "known_error": "In our tests on over 100 crystals, our DFT code's and VASP's mean charges of an element differed by 0.01 e in the median, and by about 0.3 e at most, in perchlorates, where our DFT code's match a calculation with all the electrons."}, "notes": ["Sites are numbered by element in the order of the structure's list, and are given only where an element's atoms differ by 0.05 e or more.", "A Bader charge is not an oxidation state: in a salt it's usually smaller, and in an alloy it also counts how the atoms share the space.", "Our own script averages the atoms' charges, and gives any maximum of the density on a bond between two like atoms of a non-metal or metalloid to those atoms.", "Electrons between the atoms, as in an electride, count as an atom's unless the density has a maximum there.", "The values leave out spin–orbit coupling."], "values": {"mean_charges_e": {"Pd": -0.04, "Au": -0.12, "Ga": 0.74}, "charges_of_unlike_sites_e": {"Pd1": -0.01, "Pd2": -0.06}, "mean_basin_volumes_Å3": {"Pd": 15.5, "Au": 17.6, "Ga": 11.8}}, "structure": {"cell": {"a": 14.483, "b": 4.202, "c": 5.632, "beta": 109.13}, "sites": [["Pd", "4i", 0.1873, 0, 0.591], ["Pd", "4i", 0.4151, 0, 0.2445], ["Au", "2a", 0, 0, 0], ["Au", "4i", 0.2069, 0, 0.1006], ["Au", "4i", 0.3896, 0, 0.721], ["Ga", "2c", 0, 0, 0.5]], "relaxed_in": "r²SCAN", "starting_structure": "a calculated one from the Alexandria database"}, "ground_state": {"method": "r²SCAN", "program": "our DFT code", "energy_above_hull_meV_per_atom": 30, "magnetic_order": "none"}, "run_times": {"this_property": ["Our DFT code, r²SCAN single point with Bader charges (10 atoms, 576 k-points): 21 s on 16 vCPUs (AMD EPYC)."]}}